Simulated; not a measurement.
{"formula": "Y4BeI5", "space_group": "C2/m", "property": "orbital make-up of the electronic states", "method": {"name": "r²SCAN+rVV10, with Löwdin's projections of the states", "program": "our DFT code", "known_error": "In our tests on 61 crystals, our DFT code and VASP agreed within 0.05 eV on a centre and 1 point on a share nine times in ten, but another choice of orbitals often changes a share by 10 to 60% of itself, and typically moves a centre by 0.1 eV, or by 0.3 for an early metal's d and 0.7 for a metal's p."}, "notes": ["Our DFT code projects the states on free atoms' orbitals, made orthogonal by Löwdin's method, and our own script averages over energy, so counts and shares are approximate.", "A shell's centre is the mean energy of the middle 80% of its filled states, over all its element's atoms, and its marks are the means around their 10% and 90% points. Its count includes its share of the bonds, so a formally empty shell has one too.", "Energies are from the Fermi level, and states are counted down to −17 eV. A shell may have gaps between its marks, so its centre is a mean and needn't be a level. Weight in a distant band can pull a mark far out, and the centre too.", "Densities of states are of both spins, and are converged to about 5%, except beside narrow peaks and in dips. Those at the Fermi level are averaged over about 0.1 eV, so beside a steep edge they take in its tail.", "The rest of the states lies in shells that aren't named, such as most elements' outer s, or in no orbital, as between the atoms. Most metals' empty p shells aren't projected on, so their neighbours' counts and shares take in part of that weight.", "The d shell of Y is wide enough to take in part of the neighbours' states, so its weight in the filled states and at the Fermi level can be too high.", "These states are calculated without spin–orbit coupling, which would split I 5p."], "values": {"filled_shells": {"Y 4d": {"electrons_per_atom": 2.0, "centre_eV": -2.51, "lower_mark_eV": null, "upper_mark_eV": -0.3}, "I 5p": {"electrons_per_atom": 5.3, "centre_eV": -4.71, "lower_mark_eV": -5.9, "upper_mark_eV": -3.6}}, "states_at_the_fermi_level_per_eV_per_atom": 0.31, "mean_states_per_eV_per_atom_in_ranges_from_the_fermi_level": {"−1.5 to 0 eV": 0.45, "−0.3 to 0 eV": 0.28, "0 to 0.3 eV": 0.46, "0 to 1.5 eV": 0.41}, "shares_at_the_fermi_level_percent": {"Y 4d": 88, "I 5p": 4, "the rest": 7}, "states_at_the_fermi_level_per_eV_per_atom_of_its_element": {"Y 4d": 0.68, "I 5p": 0.027}}, "structure": {"cell": {"a": 18.868, "b": 4.05, "c": 8.711, "beta": 103.02}, "sites": [["Y", "4i", 0.1438, 0, 0.0752], ["Y", "4i", 0.5, 0, 0.2111], ["Be", "2a", 0, 0, 0], ["I", "2c", 0, 0, 0.5], ["I", "4i", 0.3255, 0, 0.1759], ["I", "4i", 0.3312, 0, 0.6512]], "relaxed_in": "r²SCAN+rVV10", "starting_structure": "a calculated one from the Alexandria database"}, "ground_state": {"method": "r²SCAN+rVV10", "program": "our DFT code", "energy_above_hull_meV_per_atom": 0, "magnetic_order": "none"}, "notes_on_the_results": {"notes": ["Part of Y 4d lies far down, among the s bands, which pull its lower mark down to −8.1 eV, so that isn't given as a value.", "Within 1.5 eV of the Fermi level the density of states, per eV and atom and averaged over about 0.1 eV, is highest (0.88) at −0.85 eV. It stays above half of that from −1.08 to −0.43 eV. Within 1.5 eV of the Fermi level it is lowest (0.14) at +0.70 eV."]}, "run_times": {"this_property": ["Our DFT code, r²SCAN+rVV10 single point with density of states (10 atoms, 405 k-points, 2,312-point k-mesh for the density of states): 3.9 min on 16 vCPUs (Intel Xeon)."]}}